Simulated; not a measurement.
{"formula": "Sc2Ga5Al", "space_group": "Pbam", "property": "optical response and colour of a metal", "method": {"name": "r²SCAN", "program": "dft", "known_error": "In our tests on 21 metals, its reflectance near 633 nm missed the measured one by 4 percentage points in the median, but by 19 to 28 in copper, TiN and AuAl₂, and in an earlier test by 38 in VN."}, "notes": ["The spectrum is that of independent particles, without local fields or spin–orbit coupling. The free electrons' damping isn't calculated, but taken as 0.1 eV. The transitions between bands are smeared by 0.1 eV, and their lifetimes, which would smooth peaks and dips, are left out.", "A reflectance is a flat surface's at normal incidence, and the colour is that of its mirror reflection in daylight. They and ε are means over polarisations. The film is free-standing and has that mean ε, and the sunlight is AM1.5G. The sphere is far smaller than the wavelength, and a value for a range is a mean over photon energy.", "The lowest plasmon is taken as the first energy at which ε₁ rises through zero with an ε₂ under 2, or under 5 if that zero is sharp. The strongest peak of energy loss can lie far higher. Over 8 eV ε₁ often grazes zero, so the plasmon can be many eV wide, and another zero could have counted. Its energy hasn't been tested against measurement."], "structure": {"cell": {"a": 5.742, "b": 11.493, "c": 4.085}, "sites": [["Sc", "4g", 0.2418, 0.1273, 0], ["Ga", "2b", 0, 0, 0.5], ["Ga", "4g", 0.2422, 0.3775, 0], ["Ga", "4h", 0.0046, 0.7472, 0.5], ["Al", "2d", 0, 0.5, 0.5]], "relaxed_in": "r²SCAN", "starting_structure": "a calculated one from the Alexandria database"}, "values": {"unscreened_plasma_energy_of_free_electrons_eV": 6.04, "least_unscreened_plasma_energy_over_polarisations_eV": 5.93, "polarisation_of_plasmon_and_onset": "none, as they are those of the mean ε", "lowest_plasmon_eV": 14.77, "interband_onset_eV": null, "reflectance_percent": {"450 nm": 70, "550 nm": 70, "633 nm": 65, "650 nm": 65}, "permittivity_at_633_nm": {"ε1": -1.3, "ε2": 42}, "interband_ε2": {"0.5 eV": 29, "0.75 eV": 13, "1 eV": 15, "1.25 eV": 21, "1.5 eV": 38, "2 eV": 42, "3 eV": 15, "5 eV": 10}, "plasmonic_quality_−ε1/ε2_at_633_nm": 0.03, "colour_CIELAB": {"L*": 87, "a*": -3, "b*": -1, "C*": 3}, "sunlight_absorbed_by_an_opaque_piece_percent": 33, "daylight_through_a_10_nm_film_percent": 9, "width_of_hyperbolic_range_eV": 0.0, "absorption_of_a_small_sphere_in_water_um2_per_um3": {"400 to 700 nm": 9.0, "700 to 1350 nm": 4.2}, "mean_interband_ε2_from_800_to_2500_nm": 21}, "ground_state": {"method": "r²SCAN", "program": "dft", "energy_above_hull_meV_per_atom": 0, "magnetic_order": "none"}, "notes_on_the_results": {"notes": ["The free electrons' plasma energy is 6.04 eV (6.1 along a, 5.9 along b and 6.1 along c). The mean ε₁ first rises through zero at 1.12 eV, but with an ε₂ of 19 that is too damped to count as a plasmon. The lowest zero that is sharp, or has little loss, is the plasmon at 14.77 eV.", "Up to 8 eV, the mean ε₂ of the transitions between bands has local peaks of 42 at 1.8 eV and 13 at 4.5 eV. It is already over 1 at 0.3 eV, the lowest energy that is looked at, so no onset is given. A clear window, in which it stays under 1 just above the plasmon, is looked for only where the plasmon lies under 5 eV.", "Between 0.5 and 5 eV, a small sphere of it in water absorbs with its most prominent peak at 1.09 eV, where its cross-section for each volume is 6.2 μm² per μm³ and ε is −3.0 + 18i for the polarisation that absorbs most. By 5 eV that cross-section has risen further, to 47. The sphere's plasmon needs ε₁ near −3.5 and a small ε₂."]}, "run_times": {"this_property": ["r²SCAN single point with independent-particle optics (16 atoms, 216 k-points, 192 bands, k·p interpolation between the k-points): 4.6 min on 4 vCPUs (AMD EPYC)."]}}